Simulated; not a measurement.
{"formula": "CoPSe", "space_group": "Pbca", "property": "electronic permittivity and Born charges", "method": {"name": "HSE06 perturbation theory, with the ions held, on the structure from r²SCAN", "program": "dft", "known_error": "In our tests of HSE06 on 19 crystals without moments, the electronic permittivity was typically 2% from the measured one, and at worst 35% too low."}, "notes": ["The structure's stability wasn't tested in HSE06."], "caution": "Some of these results are doubtful; see the notes after them.", "values": {"electronic_permittivity": null, "refractive_index": null, "principal_refractive_indices": null, "birefringence": null, "reflectance_below_the_gap": null, "electronic_polarisability_Å3_per_formula_unit": null, "electronic_permittivity_tensor": null, "born_charges_e": null}, "structure": {"cell": {"a": 5.577, "b": 5.659, "c": 11.191}, "sites": [["Co", "8c", 0.0135, 0.1787, 0.1198], ["P", "8c", 0.1264, 0.6807, 0.5648], ["Se", "8c", 0.1184, 0.0703, 0.3237]], "relaxed_in": "r²SCAN", "starting_structure": "a calculated one from the Materials Project"}, "ground_state": {"method": "r²SCAN", "program": "dft", "energy_above_hull_meV_per_atom": 0, "magnetic_order": "none"}, "notes_on_the_results": {"notes": ["Those differ slightly, which adds to the error of any difference between the runs, and can by itself fail a check.", "The numbers that follow are only as calculated, and are too unsure to count as results. The response to a field didn't converge with the k-points of our usual mesh, and no finer one was run.", "Electronic permittivity ε∞, with the ions held: 14.37 along a, 14.42 along b and 14.33 along c, with a mean of 14.38. Well below the gap and above the vibrations, the mean gives a refractive index of 3.792, and the birefringence is 0.012.", "Born charges in e, as means over directions: Co −2.28 (principal values −2.81, −2.15 and −1.87), P +2.24 (principal values +1.57, +1.97 and +3.16), Se +0.04 (principal values −0.25, +0.07 and +0.31).", "Where the gap without exact exchange is narrow or closed, as it is here, HSE06's electronic permittivity can be far off.", "The remaining notes are on the crystal's structure and ground state.", "At its size, the gap in r²SCAN is typically 20 to 40% too narrow, by our tests, and can be under half the real one."]}, "run_times": {"this_property": ["HSE06 single point (24 atoms, 24 k-points): 45 s on 16 vCPUs (Intel Xeon).", "HSE06 DFPT permittivity and Born charges with their ground state (24 atoms, 24 k-points): 37 min on 32 vCPUs (Intel Xeon).", "r²SCAN DFPT permittivity and Born charges with their ground state (24 atoms, 24 k-points): 6.0 min on 16 vCPUs (Intel Xeon).", "r²SCAN DFPT permittivity and Born charges with their ground state (24 atoms, 64 k-points, further k-points of its own for the field's response): 2.4 min on 16 vCPUs (Intel Xeon).", "Together these used 22 vCPU-hours."]}}